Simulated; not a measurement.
{"step": "SiH2Cl2* → SiH2Cl* + Cl*", "covered_by": "iPr-dad*, 1 in the cell, or 0.7 a nm²", "abbreviations": {"iPr-dad": "1,4-diisopropyl-1,4-diazabutadiene, C8H16N2"}, "face": "CoSi₂(111)", "about": "Part of a network of reactions for the thermal atomic layer deposition of CoSi2 on itself. The slab was cut from the crystal at rev-vdW-DF2's lattice (a = 5.349 Å), and is 10.7 Å thick, with its lowest 50% of atoms held and Si outermost. In rev-vdW-DF2 it had the lowest surface energy of 18 endings of 9 low-index faces that aren't polar, each in its smallest cell, at chemical potentials midway between those of the film's equilibria with its two neighbouring solids. In rev-vdW-DF2's tests of this slab with Cl, CO and an adatom, a finer k-mesh than the energies' moved an energy of adsorption by up to 0.02 eV (1.6%), a wider cell (where the site was the same) by 0.01 eV (1.2%), and more held layers by 0.09 eV (7.5%), where the percentages are of those energies' mean size.", "method": "Plane-wave PAW DFT in our DFT code. rev-vdW-DF2 made the structures and vibrations, from starts that learned potentials proposed, and r²SCAN+rVV10, optB88-vdW and RPBE are single points on those structures. optB88-vdW is close kin to rev-vdW-DF2, so their agreement shows little. RPBE has no dispersion, so it binds large fragments too weakly, to the slab and to each other. A star marks what is adsorbed. Energies are electronic, with no zero-point energy unless they say so. PET-MAD ran with D3 dispersion. The slab is Co48Si96, with its lowest 72 atoms held, in a cell of 1.49 nm² by 30 Å, with a dipole correction. Its k-mesh is 2×2 shifted for structures and 3×3 shifted for energies, which are extrapolated from a Gaussian smearing of 0.2 eV. Each energy had a search for lower electronic states. rev-vdW-DF2's also tested for a magnet, and the other methods have spin only where it found one. In a bond or a structure the slab's atoms are marked (s) and the layer's (l), and z is from the slab's highest atom under the layer alone. Atoms count as bonded within 1.22 times the sum of their covalent radii plus 0.1 Å, and hollows of different stacking aren't told apart. Wavenumbers are with the slab held still, so by the reduced mass the stretch of a bond to one of its atoms is too low, by up to about half where that atom is much the lighter. The layer is held still too, so the stretch of a heavy atom's bond to one of its light atoms can be several times too low. The layer's copies are spectators, and whatever the equation names is added to them. Every structure has that same count, which stay whole on the slab but are arranged anew, and its energy is taken against the layer alone, as its own search arranged it, which needn't be the lowest way. What is added can squeeze the spectators into the rest of a small cell, which can cost more than on a wide face at this coverage. Only a metal atom that is added, bare or in a complex, may bond to spectators, and not if one of its ligands is their like. Any other bond to one counts as another species, and so as another step. Whether such a layer would form, or last at a process's temperature, isn't tested here. Each reactant and product is at its lowest found, in a cell of its own with the whole layer. But SiH2Cl2* was sought by landing the free molecule, so a lower form may lie behind a barrier. A path may pass through such a form, and the values still count from the given one.", "the_layer_alone_in_rev-vdW-DF2": {"copies_by_their_bonds": {"N to 1 Co and 1 Si (×2)": 1}}, "search": "The learned potential PET-MAD began 18 scans and 40 guesses with the bonds half made, tried tops in 96 further arrangements of the spectators, and refined the lowest. DFT tried 3 of its lowest paths, and a lower one may exist. Moves between sites, of the spectators too, are taken to be faster than the step.", "known_errors": ["Against 15 barriers of small molecules on Ru, Rh, Ir and NiAl, derived from measurements (three are those of functionals that match molecular beams, one of them RPBE), the mean absolute error was 0.41 eV (46% of the mean size) in rev-vdW-DF2, 0.50 (55%) in r²SCAN+rVV10, 0.35 (39%) in optB88-vdW and 0.16 (18%) in RPBE. On average rev-vdW-DF2 put the 7 from the gas 0.56 eV (77%) too low, the 5 splittings on the surface 0.29 eV (31%) too low and the 3 recombinations 0.28 eV (22%) too high. In rev-vdW-DF2, 29 differences between them of over 0.2 eV (0.87 on average) were 58% off, and 86% had the right sign. So rev-vdW-DF2 missed our pass mark (0.2 eV and 25%, with differences under 50% off and 85% right in sign). RPBE met it. Trends between faces are barely tested. No measured case had a halogen, a precursor or a large ligand, or was on Mo or a silicide.", "That check is of clean faces. Among spectators only two values were checked, water's binding among O on Ru and CO's barrier to burning among O on Rh (with 0.44 of a layer, against the measured 0.5), and the mean absolute error was 0.18 eV (20% of the mean size) in rev-vdW-DF2, 0.33 (37%) in r²SCAN+rVV10, 0.18 (21%) in optB88-vdW and 0.27 (30%) in RPBE. These are too few for a pass.", "A lower arrangement may exist. A fragment that is no step's reactant has seldom had such a start.", "Of 161 random states and tops on covered faces, a search twice as long from another seed found one lower by over 0.1 eV for 29 (18%), by 1.12 eV at most, and only a higher one for 25. It found one for 1 of the 2 that had none.", "In 14 random cases with no spin in the narrower cells, VASP's r²SCAN+rVV10 gave the saddles' heights over their two ends within 0.008 eV of this program's on average (1.0% of their mean size), and 0.04 eV at worst."], "outcome": "The top is a saddle that was converged on DFT's forces, with a negative curvature along its mode. DFT relaxations from its two sides gave the structures before and after it. Those could stop at 0.05 eV/Å, so either may be a shelf and no true minimum.", "top_above_the_reactants_eV": {"covered": {"rev-vdW-DF2": 0.58, "r²SCAN+rVV10": 0.66, "optB88-vdW": 0.68, "RPBE": 0.79, "range": "0.21 eV, 31% of their mean size (0.10 eV without RPBE)"}, "clean": {"rev-vdW-DF2": 0.79, "r²SCAN+rVV10": 0.86, "optB88-vdW": 0.88, "RPBE": 1.01}}, "top_above_the_free_molecule_eV": {"covered": {"rev-vdW-DF2": 0.14, "r²SCAN+rVV10": 0.22, "optB88-vdW": 0.12, "RPBE": 0.98, "range": "0.86 eV, 236% of their mean size (0.10 eV without RPBE)", "signs": "agree"}, "clean": {"rev-vdW-DF2": 0.44, "r²SCAN+rVV10": 0.49, "optB88-vdW": 0.43, "RPBE": 1.19}}, "top_above_the_products_eV": {"covered": {"rev-vdW-DF2": 1.47, "r²SCAN+rVV10": 1.72, "optB88-vdW": 1.46, "RPBE": 1.4, "range": "0.32 eV, 21% of their mean size (0.26 eV without RPBE)"}, "clean": {"rev-vdW-DF2": 1.54, "r²SCAN+rVV10": 1.83, "optB88-vdW": 1.47, "RPBE": 1.41}}, "reaction_energy_eV": {"covered": {"rev-vdW-DF2": -0.89, "r²SCAN+rVV10": -1.06, "optB88-vdW": -0.78, "RPBE": -0.61, "range": "0.45 eV, 54% of their mean size (0.28 eV without RPBE)", "signs": "agree"}, "clean": {"rev-vdW-DF2": -0.74, "r²SCAN+rVV10": -0.97, "optB88-vdW": -0.59, "RPBE": -0.4}}, "rise_of_the_top_from_the_clean_face_eV": {"rev-vdW-DF2": -0.3, "r²SCAN+rVV10": -0.27, "optB88-vdW": -0.32, "RPBE": -0.21, "range": "0.11 eV, 40% of their mean size (0.05 eV without RPBE)", "signs": "agree"}, "rates": {"about": "By transition-state theory, at kT/h over the highest in free energy of the top and the two sides, with no tunnelling, diffusion or count of equivalent paths. Where two fragments meet, a constant is per site, and is to be multiplied by both coverages. The adsorbate's atoms vibrate harmonically on a rigid slab, with imaginary modes and those under 50 cm⁻¹ raised to that, which understates the entropy of what is loosely bound. They leave out the layer's own vibrations and the entropy of its arrangements.", "°C": [200, 300, 400], "forward": {"rev-vdW-DF2_zero_point_change_to_the_top_eV": -0.04, "rev-vdW-DF2_prefactor_over_the_top_at_300_°C_per_s": "6.4e+11", "log10_rate_constant_per_s": {"rev-vdW-DF2": [6.0, 7.0, 7.7], "r²SCAN+rVV10": [5.1, 6.3, 7.1], "optB88-vdW": [4.9, 6.1, 7.0], "RPBE": [3.8, 5.2, 6.2], "range": [2.2, 1.8, 1.5], "range_without_RPBE": [1.1, 0.9, 0.7]}}, "backward": {"rev-vdW-DF2_zero_point_change_to_the_top_eV": -0.01, "rev-vdW-DF2_prefactor_over_the_top_at_300_°C_per_s": "3.0e+12", "log10_rate_constant_per_s": {"rev-vdW-DF2": [-3.1, -0.4, 1.6], "r²SCAN+rVV10": [-5.8, -2.6, -0.4], "optB88-vdW": [-2.9, -0.3, 1.6], "RPBE": [-2.3, 0.2, 2.1], "range": [3.5, 2.8, 2.5], "range_without_RPBE": [2.9, 2.3, 2.0]}}, "from_the_gas": {"about": "Of an ideal gas that is trapped at every collision, and then either leaves or takes this step, on 15 sites a nm². It assumes a free way to where the path begins, which may be a ready hole in the layer, so the real chance may be orders of magnitude lower.", "collisions_per_site_and_s_at_10_Pa": [8000.0, 7300.0, 6700.0], "log10_chance_per_collision_if_the_way_in_is_free": {"rev-vdW-DF2": [-5.5, -5.1, -4.8], "r²SCAN+rVV10": [-6.4, -5.9, -5.4], "optB88-vdW": [-5.3, -4.9, -4.7], "RPBE": [-14.5, -12.6, -11.1], "range": [9.2, 7.7, 6.4], "range_without_RPBE": [1.1, 1.0, 0.7]}}}, "in_rev-vdW-DF2": {"apart": {"SiH2Cl2*": "it lies clear of the slab", "Cl*": "Cl to 1 Si", "SiH2Cl*": "Si to 1 Co and 2 Si"}, "along_the_path": {"before": {"eV_against_the_top_on_the_structures_mesh": -0.55, "parting_Si2–Cl5_Å": 2.07, "bonded": "it lies clear of the slab"}, "top": {"eV_against_the_top_on_the_structures_mesh": 0.0, "parting_Si2–Cl5_Å": 2.3, "bonded": "Si to 1 Si; Cl to 1 Si"}, "after": {"eV_against_the_top_on_the_structures_mesh": -0.98, "parting_Si2–Cl5_Å": 3.82, "bonded": "Si to 1 Si; Cl to 1 Si"}}, "at_the_top": {"bonds_to_the_slab_Å": {"Si2–Si(s)": [2.64], "Cl5–Si(s)": [2.53]}, "own_bonds_Å": {"Cl1–Si2": 2.11, "Si2–H3": 1.49, "Si2–H4": 1.52, "Si2–Cl5": 2.3}, "bader_charge_e": -0.37, "bader_charges_e": {"Cl1": -0.75, "Si2": 2.26, "H3": -0.62, "H4": -0.58, "Cl5": -0.68}, "work_function_eV": {"the_layer_alone": 4.18, "with_it": 4.64}, "wavenumbers_cm-1": "104i 40 46 56 86 142 226 258 448 704 779 788 816 1772 2091", "to_the_nearest_spectators_Å": ["Cl1–H(l) 3.24"], "structure_Å": "Cl1 0.00 0.00 3.82; Si2 -0.88 -0.93 2.14; H3 -2.31 -0.65 2.46; H4 0.42 -1.35 1.45; Cl5 -1.20 -3.18 2.53; Si(s) -0.91 0.59 -0.02; Si(s) -0.98 -3.26 0.01; H(l) 2.61 -1.90 3.67"}}, "notes": ["Some of the clean face's values are from a cell of another width.", "The two faces' tops are bound in unlike ways, so their difference includes a change of path.", "In RPBE the reactant lies above the free molecule at this structure, so barriers and rates from that state mean little there."], "run_times": ["a search for a fragment's layers with the learned potential PET-MAD (274 atoms): 5,647 s on 16 vCPUs (AMD EPYC).", "anneals by molecular dynamics, and relaxations with a learned potential, and not DFT (170 atoms): 119 s on one shared H100.", "relaxations with a learned potential, and not DFT (170 atoms): 2 s on one shared H100.", "rev-vdW-DF2 relaxation of a slab in our DFT code, 5 runs (170 atoms): 358 to 687 s each on 16 vCPUs (AMD EPYC).", "rev-vdW-DF2 single point on a slab in our DFT code, with a search for lower electronic states, 4 runs (170 to 175 atoms): 105 to 1,518 s each on 16 vCPUs (AMD EPYC, Intel Xeon).", "a search for a fragment's poses with the learned potential PET-MAD (149 atoms): 615 s on 16 vCPUs (AMD EPYC).", "a search for a step's saddles with the learned potential PET-MAD, 2 runs (149 to 175 atoms): 2,669 to 3,642 s each on 16 vCPUs (AMD EPYC).", "a search for a fragment's poses among spectators with the learned potential PET-MAD (175 atoms): 598 s on 16 vCPUs (AMD EPYC).", "rev-vdW-DF2 search for a saddle and its ends in our DFT code, with the learned potential PET-MAD choosing the steps (175 atoms): 1,621 s on 16 vCPUs (AMD EPYC).", "r²SCAN+rVV10 single point on a slab in our DFT code, with a search for lower electronic states, 2 runs (170 to 175 atoms): 313 to 510 s each on 16 vCPUs (AMD EPYC, Intel Xeon).", "optB88-vdW single point on a slab in our DFT code, with a search for lower electronic states, 2 runs (170 to 175 atoms): 142 to 367 s each on 16 vCPUs (AMD EPYC, Intel Xeon).", "RPBE single point on a slab in our DFT code, with a search for lower electronic states, 2 runs (170 to 175 atoms): 84 to 94 s each on 16 vCPUs (AMD EPYC).", "rev-vdW-DF2 force constants of an adsorbate by finite differences in our DFT code (175 atoms): 1,720 s on 16 vCPUs (Intel Xeon)."]}